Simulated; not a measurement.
{"material": "amorphous In₂O₃", "defect": "interstitial Ag", "method": "These results are calculated by density functional theory, in the hybrid HSE06 unless a key names another functional. The film is modelled by 6 periodic cells, with no surface, which were chosen from 8 for a low energy and a wide gap. First the learned potential PET-MAD-S 1.6 quenched them from the melt at about 60 K/ps, with springs to keep hot anions from pairing. r²SCAN then aged each by keeping whichever of over 100 local disturbances lowered it, and r²SCAN+rVV10 relaxed it to zero stress. Plain r²SCAN then relaxed its atoms once more. Each site is a random hollow of a cell. The film only relaxes about the defect, and isn't melted or annealed with it, so an impurity that was there during growth may be bonded otherwise. The search can move the defect by a bond or more, and to another place at each charge. Our plane-wave PAW DFT code relaxed each charge at fixed volume and spin, first in r²SCAN (500 eV) from distorted starts and from the neighbouring charges' structures, and then in HSE06 (450 eV) from the best of those, and at some sites also from the bond that two holes make in the cell with nothing added, at the k-point (¼, ¼, ¼), with Γ too for the band edges. Spin–orbit coupling and zero-point motion are left out. Charged cells have Kumagai and Oba's correction, and vertical levels that of Gake et al., both in our own code, with the film's dielectric constants from perturbation theory in r²SCAN, at Γ in one to three of its cells. A carrier that is trapped away from the defect gets a point charge of its own, even in a neutral cell. Where such a neutral has one pair and no spin, the defect's point charge is shifted by the dipole of the ions' moves. With a distant carrier the correction is rough, and can be off by more than the error stated below.", "known_error": "In our tests, mostly on vacancies, H and main-group guests in oxides and nitrides, a site's thermodynamic level in HSE06 moved by 0.05 eV in VASP at the same structures (root mean square), by 0.2 in a cell four times as large, and by 0.2 with 60% more starts, which moved a mean of six sites by 0.1. Most hardly moved, and a few by 1 eV or more. Those starts moved HSE06's vertical levels by 0.4 eV, and formation energies in both HSE06 and r²SCAN by 0.2, apart from two sites in Si₃N₄. Where we compared them, HSE06's gaps of such cells lay from about 1.5 eV under measured ones (SiO₂ and AlN) to about 1 over (Nb₂O₅), so whether a level near an edge is in a real film's gap isn't settled.", "check_against_measurements": "In HSE06, eleven vertical levels in amorphous oxides were 0.9 eV from measured absorption, photoemission and detrapping energies (root mean square), which misses our bar of 0.6, though an absorption also has the attraction that these leave out. The error in a change was 1.2 eV, against 2.1 for predicting none. HSE06's thermodynamic levels in two silicate glasses failed against redox potentials in melts: under 80% of pairs were in order, and changes were worse than predicting none. A melt compensates each charge and these cells don't, and the errors follow the defect's charge, by about 1 eV for each unit.", "definitions": "A level is the Fermi level at which two relaxed charges are equal in energy, whatever barrier lies between them. A vertical level keeps the atoms of its first charge, and has no attraction between electron and hole. Each method's edges are its own highest filled and lowest empty levels of the same cell with nothing added. They can be tail states, and they and the film's own traps can lie on the miscoordinated atoms that a fast quench leaves. U is the level at which a charge gains an electron less that at which it loses one. It is given only at sites where every carrier is on or beside the defect, and the spin on the Ag changes in both steps with no bond between anions made or broken, so its mean needn't be the difference of the mean levels. A carrier counts as spread if under about half of it lies in a sphere of 15 atoms' volume. So small a cell can't hold a shallow, hydrogen-like state. A state with no unpaired electron is spin-restricted. Some vertical levels' final states were also tried with two unpaired electrons, of parallel or opposed spins, and the lowest that is on or beside the defect counts. Each method has its own state of each charge, which is the lowest that it found before any correction, except that one with a spread carrier has to be 0.7 eV lower to count, and one with a carrier trapped elsewhere 0.5 eV. Charges that weren't tried can be lower, as the film itself can trap further carriers. A bond is any contact within 0.45 Å of the covalent radii's sum that no third atom bridges at over 80°. But two cations, or two anions, that have two N or O neighbours in common count as bonded only if they share a filled orbital near the gap. Formation energies have the Fermi level at the method's own valence edge, and exchange atoms with fcc Ag. They leave out what the glass itself gained, where undoing the defect shows a gain. If the Ag held all the change, its formal valence would be the charge.", "charges_tried": ["+3", "+2", "+1", "0", "−1"], "sites": 6, "levels": [{"charges": "+3/+2", "above_valence_edge_in_hse06_ev": {"mean": 1.3, "standard_deviation": 0.58, "sites": 6}, "below_conduction_edge_in_hse06_ev": {"mean": 0.82, "standard_deviation": 0.52, "sites": 6}, "above_valence_edge_by_site_in_hse06_ev": [1.64, 0.96, 1.62, 2.09, 0.97, 0.53], "above_valence_edge_where_all_carriers_are_on_or_beside_the_defect_in_hse06_ev": {"mean": 1.3, "standard_deviation": 0.69, "sites": 4}, "above_valence_edge_in_r2scan_ev": null, "notes_on_hse06": ["At 2 of the 6 sites a carrier lies mainly on the film's atoms beyond the defect's first neighbours at charge +3, in a trap that the film has anyway or that the defect made."]}, {"charges": "+2/+1", "above_valence_edge_in_hse06_ev": {"mean": 0.79, "standard_deviation": 0.25, "sites": 6}, "below_conduction_edge_in_hse06_ev": {"mean": 1.33, "standard_deviation": 0.27, "sites": 6}, "above_valence_edge_by_site_in_hse06_ev": [0.46, 1.0, 1.13, 0.59, 0.78, 0.78], "above_valence_edge_in_r2scan_ev": {"mean": 0.23, "standard_deviation": 0.25, "sites": 6}}, {"charges": "+1/0", "above_valence_edge_in_hse06_ev": null, "below_conduction_edge_in_hse06_ev": null, "above_valence_edge_by_site_in_hse06_ev": [null, null, null, null, null, null], "notes_on_hse06": ["At all 6 sites there is no value, as a carrier is spread over the cell at charge 0."]}, {"charges": "0/−1", "above_valence_edge_in_hse06_ev": null, "below_conduction_edge_in_hse06_ev": null, "above_valence_edge_by_site_in_hse06_ev": [null, null, null, null, null, null], "notes_on_hse06": ["At all 6 sites there is no value, as a carrier is spread over the cell at charge 0 and −1."]}, {"charges": "+3/+1", "above_valence_edge_in_hse06_ev": {"mean": 1.04, "standard_deviation": 0.28, "sites": 6}, "below_conduction_edge_in_hse06_ev": {"mean": 1.08, "standard_deviation": 0.23, "sites": 6}, "above_valence_edge_by_site_in_hse06_ev": [1.05, 0.98, 1.38, 1.34, 0.87, 0.66], "above_valence_edge_where_all_carriers_are_on_or_beside_the_defect_in_hse06_ev": {"mean": 1.09, "standard_deviation": 0.34, "sites": 4}, "above_valence_edge_in_r2scan_ev": null, "notes_on_hse06": ["At 2 of the 6 sites a carrier lies mainly on the film's atoms beyond the defect's first neighbours at charge +3, in a trap that the film has anyway or that the defect made."]}], "vertical_levels": [{"from_charge": "+3", "to_charge": "+2", "above_valence_edge_in_hse06_ev": {"mean": 1.98, "standard_deviation": 0.28, "sites": 2}, "below_conduction_edge_in_hse06_ev": {"mean": 0.02, "standard_deviation": 0.15, "sites": 2}, "above_valence_edge_by_site_in_hse06_ev": [null, 2.18, null, null, null, 1.78], "notes_on_hse06": ["At 4 of the 6 sites there is no value, as a carrier lay away from the defect, the orbital nearest the gap wasn't the defect's, the changed state wasn't found on it, or a calculation failed. Any mean leaves such sites out.", "At 1 of the 6 sites it lies within the conduction band."]}, {"from_charge": "+2", "to_charge": "+3", "above_valence_edge_in_hse06_ev": {"mean": -0.45, "standard_deviation": 0.14, "sites": 5}, "below_conduction_edge_in_hse06_ev": {"mean": 2.56, "standard_deviation": 0.14, "sites": 5}, "above_valence_edge_by_site_in_hse06_ev": [-0.54, -0.26, -0.37, -0.5, null, -0.61], "notes_on_hse06": ["At 5 of the 6 sites it lies within the valence band.", "At 1 of the 6 sites there is no value, as a carrier lay away from the defect, the orbital nearest the gap wasn't the defect's, the changed state wasn't found on it, or a calculation failed. Any mean leaves such sites out."]}, {"from_charge": "+2", "to_charge": "+1", "above_valence_edge_in_hse06_ev": {"mean": 2.18, "standard_deviation": 0.21, "sites": 6}, "below_conduction_edge_in_hse06_ev": {"mean": -0.06, "standard_deviation": 0.27, "sites": 6}, "above_valence_edge_by_site_in_hse06_ev": [1.99, 2.56, 2.22, 2.12, 2.0, 2.18], "notes_on_hse06": ["At 4 of the 6 sites it lies within the conduction band."]}, {"from_charge": "+1", "to_charge": "+2", "above_valence_edge_in_hse06_ev": {"mean": -0.11, "standard_deviation": 0.23, "sites": 4}, "below_conduction_edge_in_hse06_ev": {"mean": 2.21, "standard_deviation": 0.22, "sites": 4}, "above_valence_edge_by_site_in_hse06_ev": [null, -0.17, 0.23, null, -0.28, -0.23], "notes_on_hse06": ["At 2 of the 6 sites there is no value, as a carrier lay away from the defect, the orbital nearest the gap wasn't the defect's, the changed state wasn't found on it, or a calculation failed. Any mean leaves such sites out.", "At 3 of the 6 sites it lies within the valence band."]}], "u_by_charge_in_hse06_ev": {"+2": {"mean": 0.14, "standard_deviation": 0.15, "sites": 2}}, "states_in_hse06": [{"charge": "+3", "sites_by_where_its_carriers_lie": {"on or beside the defect": 4, "some trapped elsewhere in the film": 2}, "sites_where_it_is_the_lowest_of_the_charges_tried_somewhere_in_the_gap": 6, "sites_by_unpaired_electrons": {"0": 6}, "sites_with_a_new_bond_between_anions": {"O–O": 4}, "the_guests_spin_and_bonds_are_of": "the 4 of these sites with no carrier elsewhere", "bonds_of_the_added_Ag": {"O": {"mean_number": 4.0, "mean_length_angstrom": 2.17}, "In": {"mean_number": 0.5, "mean_length_angstrom": 2.93}}, "formation_energy_in_r2scan_ev": null}, {"charge": "+2", "sites_by_where_its_carriers_lie": {"on or beside the defect": 6}, "sites_where_it_is_the_lowest_of_the_charges_tried_somewhere_in_the_gap": 2, "sites_by_unpaired_electrons": {"1": 6}, "sites_by_element_with_most_spin": {"Ag": 6}, "spin_on_the_added_Ag_where_the_state_has_unpaired_electrons": {"mean": 0.42, "standard_deviation": 0.03, "sites": 6}, "bonds_of_the_added_Ag": {"O": {"mean_number": 4.2, "mean_length_angstrom": 2.19}, "In": {"mean_number": 0.2, "mean_length_angstrom": 2.61}}, "formation_energy_in_r2scan_ev": {"mean": -0.33, "standard_deviation": 0.95, "sites": 6}}, {"charge": "+1", "sites_by_where_its_carriers_lie": {"on or beside the defect": 6}, "sites_where_it_is_the_lowest_of_the_charges_tried_somewhere_in_the_gap": 6, "sites_by_unpaired_electrons": {"0": 6}, "bonds_of_the_added_Ag": {"O": {"mean_number": 2.8, "mean_length_angstrom": 2.25}, "In": {"mean_number": 1.2, "mean_length_angstrom": 2.81}}, "formation_energy_in_r2scan_ev": {"mean": -0.1, "standard_deviation": 0.78, "sites": 6}}, {"charge": "0", "sites_by_where_its_carriers_lie": {"some spread over the cell": 6}, "sites_where_it_is_the_lowest_of_the_charges_tried_somewhere_in_the_gap": 0}, {"charge": "−1", "sites_by_where_its_carriers_lie": {"some spread over the cell": 6}, "sites_where_it_is_the_lowest_of_the_charges_tried_somewhere_in_the_gap": 0}], "film": {"cells": 6, "atoms_in_a_cell": {"In": 42, "O": 63}, "atoms_of_all_its_cells_by_number_of_bonds_in_r2scan": {"In": {"4": 3, "5": 90, "6": 153, "7": 6}, "O": {"3": 90, "4": 288}}, "density_in_r2scan_rvv10_g_per_cm3": 7.04, "static_dielectric_constant_in_r2scan": 15.31, "electronic_dielectric_constant_in_r2scan": 4.63, "gap_in_hse06_ev": 2.12, "gap_in_r2scan_ev": 1.12, "cells_found_to_trap_one_hole_stably_with_nothing_added_in_hse06": "6 of 6", "level_of_that_hole_above_valence_edge_in_hse06_ev": {"mean": 0.68, "standard_deviation": 0.09, "sites": 6}, "cells_found_to_trap_one_electron_stably_with_nothing_added_in_hse06": "0 of 6"}, "run_times": ["a batch of r²SCAN relaxations in our DFT code, 178 runs (105 to 106 atoms): 16 to 886 s each on 16 vCPUs (AMD EPYC, Intel Xeon).", "a batch of r²SCAN single points in our DFT code, 6 runs (105 atoms): 11 to 14 s each on 16 vCPUs (AMD EPYC).", "a batch of HSE06 relaxations in our DFT code, 52 runs (105 to 106 atoms): 75 to 1,119 s each on 16 vCPUs (AMD EPYC).", "a batch of HSE06 single points in our DFT code, 12 runs (105 to 106 atoms): 35 to 718 s each on 16 vCPUs (AMD EPYC).", "a further HSE06 relaxation in our DFT code, 7 runs (106 atoms): 165 to 914 s each on 16 vCPUs (Intel Xeon).", "a further r²SCAN relaxation in our DFT code (106 atoms): 129 s on 8 vCPUs (Intel Xeon).", "a further HSE06 single point in our DFT code, 3 runs (106 atoms): 510 to 1,189 s each on 8 vCPUs (Intel Xeon).", "a further HSE06 single point in our DFT code, with no result (106 atoms): 4 s on 8 vCPUs (Intel Xeon).", "a further HSE06 single point in our DFT code (106 atoms): 553 s on 16 vCPUs (Intel Xeon).", "a further r²SCAN relaxation in our DFT code, 6 runs (106 atoms): 331 to 612 s each on 4 vCPUs (Intel Xeon).", "a further r²SCAN relaxation in our DFT code, 3 runs (106 atoms): 61 to 95 s each on 16 vCPUs (Intel Xeon)."]}